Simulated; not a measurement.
{"formula": "SrCa12", "space_group": "I4/mmm", "property": "Bader charges", "method": {"name": "r²SCAN, with Bader's analysis of the density", "program": "our DFT code", "known_error": "In our tests on over 100 crystals, our DFT code's and VASP's mean charges of an element differed by 0.01 e in the median, and by about 0.3 e at most, in perchlorates, where our DFT code's match a calculation with all the electrons."}, "notes": ["A Bader charge is not an oxidation state: in a salt it's usually smaller, and in an alloy it also counts how the atoms share the space.", "Our own script averages the atoms' charges, and gives any maximum of the density on a bond between two like atoms of a non-metal or metalloid to those atoms.", "Electrons between the atoms, as in an electride, count as an atom's unless the density has a maximum there."], "caution": "Some of these results are doubtful; see the notes after them.", "values": {"mean_charges_e": {"Sr": 1.22, "Ca": null}, "mean_basin_volumes_Å3": {"Sr": 33.4, "Ca": 38.6}, "electrons_outside_the_atoms_per_formula_unit": null}, "structure": {"cell": {"a": 12.891, "c": 7.244}, "sites": [["Sr", "2a", 0, 0, 0], ["Ca", "8f", 0.25, 0.25, 0.25], ["Ca", "8i", 0.3557, 0, 0], ["Ca", "8j", 0.2858, 0.5, 0]], "relaxed_in": "r²SCAN", "starting_structure": "a calculated one from the Alexandria database"}, "ground_state": {"method": "r²SCAN", "program": "our DFT code", "energy_above_hull_meV_per_atom": 84, "magnetic_order": "none"}, "notes_on_the_results": {"notes": ["The density has maxima away from the nuclei, whose 5.50 electrons per formula unit belong to no atom.", "Some are so faint that a small change of the density could remove them. Ca has +0.36 e with them and about −0.10 without, so its charge is not settled.", "The basins leave out 18% of the cell, where the density is under 0.001 electrons per bohr³ or belongs to no atom."]}, "run_times": {"this_property": ["Our DFT code, r²SCAN single point with Bader charges (13 atoms, 160 k-points): 1.9 min on 4 vCPUs (Intel Xeon)."]}}